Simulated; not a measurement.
{"formula": "Hf2Pd2AlSb", "space_group": "I-42d", "property": "point defect", "of": {"defect": "Hf vacancy"}, "method": {"name": "HSE06 supercell at one k-point, with the atoms held where r²SCAN left them after a search in PBEsol, and corrected for its size", "program": "VASP 6.6.1, with our DFT code for the band gap and the permittivities, our DFT code for the step to the valence-band top, and pydefect 0.10.1 for the correction", "known_error": "This sort of defect wasn't checked systematically, but donors' levels deeper than 0.1 eV were 0.3 eV from measured ones on average, and anion vacancies' 0.5 eV. Any check of this hybrid's levels against measurement, here or in the notes, used r²SCAN's step from the supercell's highest filled level to the valence-band top. None was repeated with the hybrid's own step, which is used here. That step is calculated in our DFT code, and is taken to be the same in VASP."}, "notes": ["Charges from +4 to −4 were calculated, in a supercell of 60 atoms whose images lie 11.7 Å apart. There, at one mean-value k-point, away from Γ, VASP relaxed 24 defect structures with PBEsol, and then, with r²SCAN, the best at each charge that the defect held. A relaxation stops, often at its first step in the second functional, once it is predicted to gain under 4 meV more in the first or 8 meV in the second, and that gain is counted. One that runs out of steps may have up to 50 meV left. The size correction (after Kumagai and Oba) uses a static permittivity of 22 to 23 by axis.", "Each charge's spin was chosen at a k-point that splits degenerate levels, and in PBEsol unless another came close there, so a higher one may be the true one.", "The remaining notes are on the crystal's structure and ground state.", "In an intermetallic compound, boride, carbide or silicide of a transition metal, the gap in r²SCAN can be too wide as well as too narrow."], "caution": "Some of these results are doubtful; see the notes after them.", "structure": {"cell": {"a": 6.245, "c": 12.492}, "sites": [["Hf", "8c", 0, 0, 0.2449], ["Pd", "8d", 0.2425, 0.25, 0.125], ["Al", "4a", 0, 0, 0], ["Sb", "4b", 0, 0, 0.5]], "relaxed_in": "r²SCAN", "starting_structure": "a calculated one from the Open Quantum Materials Database"}, "values": {"host_band_gap_eV": 0.69, "stable_charges": [0, -1, -2, -3, -4], "further_charges_may_be_stable": true, "transition_levels": [{"charges": "0/-1", "above_valence_band_eV": null, "below_conduction_band_eV": null}, {"charges": "-1/-2", "above_valence_band_eV": 0.45, "below_conduction_band_eV": 0.23}, {"charges": "-2/-3", "above_valence_band_eV": 0.5, "below_conduction_band_eV": 0.19}, {"charges": "-3/-4", "above_valence_band_eV": 0.68, "below_conduction_band_eV": 0.01}]}, "ground_state": {"method": "r²SCAN", "program": "our DFT code", "energy_above_hull_meV_per_atom": 0, "magnetic_order": "none"}, "notes_on_the_results": {"notes": ["VASP then ran HSE06 on eight of the defect's structures and on the perfect cell, with the atoms held. Those are the states that were stable in r²SCAN or might become so, and the hybrid hasn't tested any other charge. The valence-band top is the perfect cell's highest level, moved by HSE06's own step from its k-point to the true top, and the gap of 0.7 eV is HSE06's by our DFT code. These values leave out spin–orbit coupling, which narrows the ground state's gap by 0.02 eV. The step from the perfect cell's highest filled level to the valence-band top is 0.21 eV, by two HSE06 runs in our DFT code on r²SCAN's structures: the perfect supercell at its one k-point, and the crystal's own cell on a k-mesh. Having only one k-point shifts that level, usually downwards through the exact exchange, and counting the step from it cancels that error.", "A carrier is widely spread in the hybrid. In so small a cell its exchange with itself and the size correction then make its level too deep, so that isn't settled. In our tests such acceptors came out 0.15 to 0.35 eV deeper than measured.", "A charge of +1 isn't counted, since its last carriers are probably the band's own, which only so small a cell holds near the defect.", "As the Fermi level rises through the gap, the defect's charge seems to go from +1 to 0, then −1, then −2, then −3, then −4. (+1/0) isn't settled, and came out 0.17 eV above the valence-band top and 0.52 eV below the conduction-band bottom. (0/−1) isn't settled, and came out 0.19 eV above the valence-band top and 0.49 eV below the conduction-band bottom. (−1/−2) lies 0.45 eV above the valence-band top and 0.23 eV below the conduction-band bottom. (−2/−3) lies 0.50 eV above the valence-band top and 0.19 eV below the conduction-band bottom. (−3/−4) lies 0.68 eV above the valence-band top and 0.01 eV below the conduction-band bottom.", "Counting from the valence-band top, the study from r²SCAN's energies, in the same gap, has (0/−2) at 0.24 eV; (−2/−3) at 0.57 eV.", "At a charge of 0, its 4 nearest Pd (at first 2.64 to 2.77 Å away) move by under 0.05 Å on average, its 3 nearest Al (at first 3.06 to 3.12 Å away) move about 0.05 Å outwards, and its 3 nearest Sb (at first 3.12 to 3.19 Å away) move about 0.05 Å inwards. At a charge of −1, with three unpaired electrons, its 4 nearest Pd (at first 2.64 to 2.77 Å away) move about 0.1 Å outwards, its 3 nearest Al (at first 3.06 to 3.12 Å away) move about 0.05 Å inwards, and its 3 nearest Sb (at first 3.12 to 3.19 Å away) move about 0.05 Å inwards. At a charge of +1, with three unpaired electrons, its 4 nearest Pd (at first 2.64 to 2.77 Å away) move about 0.05 Å outwards, its 3 nearest Al (at first 3.06 to 3.12 Å away) move by under 0.05 Å on average, and its 3 nearest Sb (at first 3.12 to 3.19 Å away) move about 0.05 Å inwards. At a charge of −2, its 4 nearest Pd (at first 2.64 to 2.77 Å away) move about 0.1 Å outwards, its 3 nearest Al (at first 3.06 to 3.12 Å away) move by under 0.05 Å on average, and its 3 nearest Sb (at first 3.12 to 3.19 Å away) move about 0.1 Å inwards. At a charge of −3, with one unpaired electron, its 4 nearest Pd (at first 2.64 to 2.77 Å away) move about 0.1 Å outwards, its 3 nearest Al (at first 3.06 to 3.12 Å away) move about 0.05 Å inwards, and its 3 nearest Sb (at first 3.12 to 3.19 Å away) move about 0.1 Å inwards.", "At a charge of +1 and 0 a carrier has a wide orbital, which in so small a cell gains up to 0.11 eV too much by exchange with itself, so it may be bound that much less.", "This method has missed carriers that trap themselves on low-spin Co in its oxides, so it may miss one on Pd here, and a level near a band edge may in truth be deeper. That near the conduction-band bottom, and at so high a charge, (−1/−2), (−2/−3) and (−3/−4) may not lie in the gap at all, given the error of the correction for the cell's size.", "In r²SCAN another spin lay about as low at a charge of 0. The hybrid wasn't run with that spin, so such a charge may be more stable than it seems here.", "The charges −2 and −3 are stable by 0.09 eV at most, which is within this method's error, so they may not all be stable."]}, "run_times": {"this_property": ["Our DFT code, r²SCAN single point (12 atoms, 36 k-points): 18 s on 4 vCPUs (Intel Xeon).", "Our DFT code, HSE06 single point with band energies (12 atoms, 75 k-points, bands at 5 k-points): 4.8 min on 16 vCPUs (Intel Xeon).", "Our DFT code, r²SCAN single point with band energies (12 atoms, 75 k-points, bands at 4 k-points): 27 s on 4 vCPUs (Intel Xeon).", "Our DFT code, r²SCAN DFPT Γ-point phonons, permittivity and Born charges with their ground state (12 atoms, 147 k-points, further k-points of its own for the field's response): 4.9 min on 16 vCPUs (Intel Xeon).", "pydefect, finite-size charge corrections, 38 runs: 2 to 3 s each on 4 vCPUs (Intel Xeon), summing to 78 s.", "Our DFT code, HSE06 single point of the perfect supercell for the step to the valence-band top (60 atoms, 1 k-point): 23 s on 16 vCPUs (Intel Xeon).", "Our DFT code, HSE06 single point with band edges for the step to the valence-band top (12 atoms, 100 k-points): 33 s on 16 vCPUs (Intel Xeon).", "Its runs, timed or not, include those on the perfect crystal, and the semilocal search for the defect's structures."]}}